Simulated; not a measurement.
{"formula": "La6AmO12", "space_group": "R-3", "property": "altermagnetism and spin splitting", "method": {"name": "r²SCAN", "program": "dft", "known_error": "Its classing of a given order agreed with a second analysis for all 137 antiferromagnets in our tests, so it is as sure as the calculated order and structure."}, "notes": ["These values belong to the calculated collinear order, which may well not be the real one, and another order would have others.", "In the calculated order, spins are opposed in all of the Am–Am pairs at 6.89 Å and in none at 8.99 Å. The real crystal's pattern can be another.", "The values leave out spin–orbit coupling.", "The remaining notes are on the crystal's structure and ground state.", "Nearly all the compounds of Am from which the hull is built are copies of like elements' compounds, so a missing competing phase is likelier than usual.", "A partly filled 5f shell has several states in r²SCAN, and a calculation can end in one that is up to 0.1 eV per atom above the lowest, with another gap and another ranking of the magnetic orders. In our tests against measurement, r²SCAN bound trivalent americium too weakly, by about 0.8 eV for each Am atom, and tetravalent by 0.4. So it can make americium divalent where it really isn't.", "The moments on americium are the spins alone, without the orbital moment, which opposes the spin and is usually as large or larger. The real moments on americium, and their order, may be quite different, or they may vanish.", "r²SCAN puts the filled 5f levels of americium too high and the empty ones too low, so the real gap may be much wider than r²SCAN's, as it was by 1.5 to 2 eV in our tests of three dioxides.", "r²SCAN can choose the wrong magnetic order, or give one to a crystal that really has none."], "caution": "The crystal's structure or ground state is in some doubt; see the notes after the results.", "structure": {"cell": {"a": 10.436, "c": 10.015}, "sites": [["La", "18f", 0.0447, 0.254, 0.6465], ["Am", "3a", 0, 0, 0], ["O", "18f", 0.0359, 0.2264, 0.4035], ["O", "18f", 0.0423, 0.1893, 0.8933]], "relaxed_in": "r²SCAN", "starting_structure": "a guess, made by putting other elements into another crystal's structure, with its cell estimated from like compounds, by learned potentials and a fit to DFT's volumes"}, "values": {"is_altermagnet": false, "largest_spin_moment_within_a_sphere_μB": 3.34}, "ground_state": {"method": "r²SCAN", "program": "dft", "energy_above_hull_meV_per_atom": 0, "magnetic_order": "antiferromagnetic", "kind_of_order_is_decided_in_this_method": false}, "notes_on_the_results": {"notes": ["It isn't an altermagnet, since a translation takes one spin's atoms to the other's, which makes the two spins' bands the same at every k-point. None of the orders that were searched is one.", "The remaining notes are on the crystal's structure and ground state.", "The magnetic order is undecided, since the lowest states are too close to rank with confidence.", "The gap depends on the order: in r²SCAN and on the same k-points, another state, with a net moment of 3.0 μB per formula unit, has a gap that is 0.08 eV narrower.", "The ground state's band edges weren't searched for again with spin–orbit coupling, so its gap with that may be too wide."]}}